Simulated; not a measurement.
{"formula": "NbCo", "space_group": "R-3m", "property": "orbital make-up of the electronic states", "method": {"name": "r²SCAN, with Löwdin's projections of the states", "program": "our DFT code", "known_error": "In our tests on 61 crystals, our DFT code and VASP agreed within 0.05 eV on a centre and 1 point on a share nine times in ten, but another choice of orbitals often changes a share by 10 to 60% of itself, and typically moves a centre by 0.1 eV, or by 0.3 for an early metal's d and 0.7 for a metal's p."}, "notes": ["Our DFT code projects the states on free atoms' orbitals, made orthogonal by Löwdin's method, and our own script averages over energy, so counts and shares are approximate.", "A shell's centre is the mean energy of the middle 80% of its filled states, over all its element's atoms, and its marks are the means around their 10% and 90% points. Its count includes its share of the bonds, so a formally empty shell has one too.", "Energies are from the Fermi level, and states are counted down to −12 eV, or −17 for Nb 4d. A shell may have gaps between its marks, so its centre is a mean and needn't be a level. Weight in a distant band can pull a mark far out, and the centre too.", "Densities of states are of both spins, and are converged to about 5%, except beside narrow peaks and in dips. Those at the Fermi level are averaged over about 0.1 eV, so beside a steep edge they take in its tail.", "The rest of the states lies in shells that aren't named, such as most elements' outer s, or in no orbital, as between the atoms. Most metals' empty p shells aren't projected on, so their neighbours' counts and shares take in part of that weight.", "The remaining notes are on the crystal's structure and ground state.", "r²SCAN puts the magnetic metals Cr, Fe and Co too low in energy beside many of their compounds, so one that has been made can seem unstable, most of all where that element is among its competing phases.", "r²SCAN can give a metal moments that are too large, or that the real one lacks, and can choose the wrong order."], "caution": "The crystal's structure or ground state is in some doubt; see the notes after the results.", "values": {"filled_shells": {"Nb 4d": {"electrons_per_atom": 4.3, "centre_eV": -2.32, "lower_mark_eV": -4.5, "upper_mark_eV": -0.5}, "Co 3d": {"electrons_per_atom": 7.7, "centre_eV": -2.4, "lower_mark_eV": -4.1, "upper_mark_eV": -0.7}}, "states_at_the_fermi_level_per_eV_per_atom": 0.88, "mean_states_per_eV_per_atom_in_ranges_from_the_fermi_level": {"−1.5 to 0 eV": 1.25, "−0.3 to 0 eV": 0.88, "0 to 0.3 eV": 0.88, "0 to 1.5 eV": 0.99}, "shares_at_the_fermi_level_percent": {"Nb 4d": 49, "Co 3d": 42, "the rest": 10}, "states_at_the_fermi_level_per_eV_per_atom_of_its_element": {"Nb 4d": 0.86, "Co 3d": 0.74}}, "structure": {"cell": {"a": 4.932, "c": 52.251}, "sites": [["Nb", "3a", 0, 0, 0], ["Nb", "6c", 0, 0, 0.0838], ["Nb", "6c", 0, 0, 0.1729], ["Nb", "6c", 0, 0, 0.2246], ["Nb", "6c", 0, 0, 0.2739], ["Nb", "6c", 0, 0, 0.3263], ["Nb", "6c", 0, 0, 0.4179], ["Co", "3b", 0, 0, 0.5], ["Co", "18h", 0.1626, 0.8374, 0.6272], ["Co", "18h", 0.1668, 0.8332, 0.1294]], "relaxed_in": "r²SCAN", "starting_structure": "a guess, made by putting other elements into another crystal's structure, and relaxing or resizing it with learned potentials"}, "ground_state": {"method": "r²SCAN", "program": "our DFT code", "energy_above_hull_meV_per_atom": 53, "magnetic_order": "ferrimagnetic", "kind_of_order_is_decided_in_this_method": false}, "notes_on_the_results": {"notes": ["Within 1.5 eV of the Fermi level the density of states, per eV and atom and averaged over about 0.1 eV, is highest (1.51) at −0.85 eV. Within 1.5 eV of the Fermi level it is lowest (0.87) at +0.20 eV.", "The remaining notes are on the crystal's structure and ground state.", "The crystal lies 53 meV per atom above another structure of this formula, one built by analogy with a form of NbRh, in space group Pm-3m.", "The magnetic order is undecided, since the lowest states are too close to rank with confidence.", "In its magnetic order, a distortion strains the crystal by up to 2.2% and shifts atoms by up to 0.09 Å, which is averaged out in the structure that is given."]}, "run_times": {"this_property": ["Our DFT code, r²SCAN single point with density of states (26 atoms, 243 k-points, 1,024-point k-mesh for the density of states, spin-polarised): 5.9 min on 16 vCPUs (AMD EPYC)."]}}